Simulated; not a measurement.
{"formula": "BaB6", "space_group": "Pm-3m", "property": "the elastic constants, and the bulk, shear and Young's moduli, in a hybrid", "method": {"name": "small strains in a hybrid, starting from the crystal as relaxed in B3LYP", "program": "dft", "run_in": "B3LYP", "as_run": ["The DFT code strained the relaxed crystal in B3LYP. Its stresses aren't corrected for its coarse k-mesh, since r²SCAN's gap is so narrow that a strain may close it."], "in_general": "The crystal is strained slightly along each independent direction, in the hybrid that relaxed it and its own magnetic order. Each cell's atoms are relaxed on a coarse k-mesh, and r²SCAN's change of stress on a fine one corrects for that, except in a magnetic or correlated insulator, or where a strain nearly closes r²SCAN's gap. The moduli are Hill's means at 0 K. The DFT code relaxes the crystal and each strained cell's atoms, and gives the stresses. Our own scripts combine them and fit the constants."}, "caution": "Some of these results are doubtful; see the notes after them.", "values": {"bulk_modulus_in_GPa": 145, "shear_modulus_in_GPa": 133, "Young's_modulus_in_GPa": 305}, "structure": {"cell": {"a": 4.282}, "sites": [["Ba", "1a", 0, 0, 0], ["B", "6f", 0.2068, 0.5, 0.5]], "relaxed_in": "B3LYP", "starting_structure": "a measured one from the Crystallography Open Database"}, "notes_on_the_results": {"notes": ["The DFT code strained the relaxed crystal in B3LYP. Its stresses aren't corrected for its coarse k-mesh, since r²SCAN's gap is so narrow that a strain may close it.", "Elastic constants in GPa (atoms relaxed under strains of about 1%): C₁₁ = 380, C₁₂ = 27.2, C₄₄ = 110.", "A polycrystal, by Hill's mean: bulk modulus 145 GPa, shear modulus 133 GPa, Young's modulus 305 GPa, Poisson's ratio 0.15."]}, "run_times": {"this_calculation": ["B3LYP relaxation in a fixed cell for the elastic constants, 3 runs (7 atoms, 5×5×5 k-mesh): from 11 s (1 step) to 43 s (5 steps) on 16 vCPUs (AMD EPYC), summing to 84 s."]}}